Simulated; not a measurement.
{"series": "Core levels after adsorption of NH2 on bare silicides and aluminides", "what_changes": "the compound", "about": "These values are gathered from the members' own records, and the series may have further members that aren't given here. A pair of members is compared in the methods that have both. The methods disagree on it if two put it in opposite orders, each by more than any stated margin, and it's otherwise too close to tell if one is within that margin. Signs are counted likewise. A percentage is null where the mean size is within the margin. Agreement between methods doesn't show that they're right.", "quantities": [{"quantity": "N 1s binding energy from the Fermi level, in eV", "methods_and_checks": ["Plane-wave PAW DFT in VASP 6.6.1, as the difference of total energies with and without a core hole, corrected on a surface for the hole's periodic images. Each functional takes the same structure, which r²SCAN+rVV10 in our DFT code relaxed, mostly from a learned potential's proposal. Each element's binding energies are tied to one measured line, so the functionals' agreement on their size shows little, and it's their changes between members that test them. The runs have a frozen core, and on our test molecules r²SCAN's 2p shifts of Al, Si, P and S were on average 6 to 7% larger than all-electron PySCF's, by up to 0.6 eV, and some metals' were off by as large a share or more. A small shift whose initial- and final-state parts nearly cancel can be off by a larger one. A member with unlike atoms of an element gives the sort that its note names. Unless the quantity names an element, that atom can be of another element from one member to the next, as the one that binds comes first. Outside metals each face has its own zero, its vacuum level, so a change of binding energy between faces includes that of their potentials, and spectra wouldn't show it as it stands. Members can differ in their site and coverage, and their own records have the known errors."], "members": [{"member": "bare C54-TiSi₂(001)", "note": "1s of N in NH2, bonded to 2 H, and to Si and Ti of the surface; its sort is unchecked against measurements", "r²SCAN": 398.9, "RPBE": 398.84, "PBEsol": 398.91}, {"member": "bare CoSi₂(111), ending in a Si–Co–Si trilayer", "note": "1s of N in NH2, bonded to 2 H, and to Si and Co of the surface; its sort is unchecked against measurements", "r²SCAN": 398.71, "RPBE": 398.74, "PBEsol": 398.83}, {"member": "bare NiSi(010), in the setting Pnma, whose b is the shortest axis", "note": "1s of N in NH2, bonded to 2 H, and to Si of the surface; its sort is unchecked against measurements", "r²SCAN": 397.89, "RPBE": 397.91, "PBEsol": 397.95}, {"member": "bare NiAl(110)", "note": "1s of N in NH2, bonded to 2 H, and to Al and Ni of the surface; its sort is unchecked against measurements", "r²SCAN": 398.0, "RPBE": 398.03, "PBEsol": 398.12}, {"member": "bare RuAl(110)", "note": "1s of N in NH2, bonded to 2 H, and to 2 Ru of the surface; its sort is unchecked against measurements", "r²SCAN": 398.37, "RPBE": 398.43, "PBEsol": 398.52}], "agreement": {"margin": 0.1, "all methods": {"on_each_member's_sign": {"agree": 5, "disagree": 0}, "on_each_pair's_order": {"agree": 9, "disagree": 0, "too_close_to_tell": 1}}, "RPBE against r²SCAN": {"on_each_member's_sign": {"agree": 5, "disagree": 0}, "on_each_pair's_order": {"agree": 9, "disagree": 0, "too_close_to_tell": 1}, "mean_difference": 0.016, "mean_absolute_difference_as_percent_of_the_mean_size": 0.0, "mean_absolute_difference_in_changes_between_members_as_percent_of_their_mean_size": 9.2}, "PBEsol against r²SCAN": {"on_each_member's_sign": {"agree": 5, "disagree": 0}, "on_each_pair's_order": {"agree": 9, "disagree": 0, "too_close_to_tell": 1}, "mean_difference": 0.092, "mean_absolute_difference_as_percent_of_the_mean_size": 0.0, "mean_absolute_difference_in_changes_between_members_as_percent_of_their_mean_size": 12.5}}}, {"quantity": "shift from the substrate's own line, of a surface atom that the species has changed, in eV", "methods_and_checks": ["Plane-wave PAW DFT in VASP 6.6.1, as the difference of total energies with and without a core hole, corrected on a surface for the hole's periodic images. Each functional takes the same structure, which r²SCAN+rVV10 in our DFT code relaxed, mostly from a learned potential's proposal. Each element's binding energies are tied to one measured line, so the functionals' agreement on their size shows little, and it's their changes between members that test them. The runs have a frozen core, and on our test molecules r²SCAN's 2p shifts of Al, Si, P and S were on average 6 to 7% larger than all-electron PySCF's, by up to 0.6 eV, and some metals' were off by as large a share or more. A small shift whose initial- and final-state parts nearly cancel can be off by a larger one. A member with unlike atoms of an element gives the sort that its note names. Unless the quantity names an element, that atom can be of another element from one member to the next, as the one that binds comes first. Outside metals each face has its own zero, its vacuum level, so a change of binding energy between faces includes that of their potentials, and spectra wouldn't show it as it stands. Members can differ in their site and coverage, and their own records have the known errors."], "members": [{"member": "bare C54-TiSi₂(001)", "note": "2p3/2 of surface Ti bonded to 7 Si, and to N of the species; its sort is unchecked against measurements", "r²SCAN": 0.61, "RPBE": 0.56, "PBEsol": 0.55}, {"member": "bare CoSi₂(111), ending in a Si–Co–Si trilayer", "note": "2p3/2 of surface Co bonded to 7 Si, and to N of the species; its sort is unchecked against measurements", "r²SCAN": -0.2, "RPBE": -0.21, "PBEsol": -0.18}, {"member": "bare NiSi(010), in the setting Pnma, whose b is the shortest axis", "note": "2p3/2 of surface Si bonded to 4 Ni and Si, and to N of the species; its sort is unchecked against measurements", "r²SCAN": 0.05, "RPBE": 0.01, "PBEsol": 0.02}, {"member": "bare NiAl(110)", "note": "2p3/2 of surface Ni bonded to 6 Al and 4 Ni, and to N of the species; its sort is unchecked against measurements", "r²SCAN": -0.35, "RPBE": -0.36, "PBEsol": -0.35}, {"member": "bare RuAl(110)", "note": "3d5/2 of surface Ru bonded to 6 Al and 4 Ru, and to N of the species; its sort is unchecked against measurements", "r²SCAN": 0.39, "RPBE": 0.34, "PBEsol": 0.35}], "agreement": {"margin": 0.1, "all methods": {"on_each_member's_sign": {"agree": 4, "disagree": 0, "too_close_to_tell": 1}, "on_each_pair's_order": {"agree": 10, "disagree": 0}}, "RPBE against r²SCAN": {"on_each_member's_sign": {"agree": 4, "disagree": 0, "too_close_to_tell": 1}, "on_each_pair's_order": {"agree": 10, "disagree": 0}, "mean_difference": -0.032, "mean_absolute_difference_as_percent_of_the_mean_size": 10.0, "mean_absolute_difference_in_changes_between_members_as_percent_of_their_mean_size": 4.8}, "PBEsol against r²SCAN": {"on_each_member's_sign": {"agree": 4, "disagree": 0, "too_close_to_tell": 1}, "on_each_pair's_order": {"agree": 10, "disagree": 0}, "mean_difference": -0.022, "mean_absolute_difference_as_percent_of_the_mean_size": 9.4, "mean_absolute_difference_in_changes_between_members_as_percent_of_their_mean_size": 8.0}}}]}